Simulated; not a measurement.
{"formula": "AgHf4Te8", "space_group": "F-43m", "property": "plasma frequency and Fermi velocity", "method": {"name": "r²SCAN+rVV10", "program": "The DFT code and BoltzTraP2 26.3.1", "known_error": "In our tests on 28 metals, its plasma frequencies missed the measured ones by 13% in the median and were mostly too high, most of all in the magnets Fe and FeSn, at 1.7 and 2.6 times the measured."}, "notes": ["BoltzTraP2 interpolated the bands from 29 irreducible k-points. The sums over the Fermi surface are at 300 K, without spin–orbit coupling. The plasma frequency is Drude's, unscreened. All electrons are taken to have one mean free path λ, which isn't calculated. Correlations that make electrons heavier are left out."], "structure": {"cell": {"a": 11.683}, "sites": [["Ag", "4a", 0, 0, 0], ["Hf", "16e", 0.381, 0.381, 0.381], ["Te", "16e", 0.1325, 0.1325, 0.1325], ["Te", "16e", 0.6271, 0.6271, 0.6271]], "relaxed_in": "r²SCAN+rVV10", "starting_structure": "a calculated one from the Alexandria database"}, "values": {"plasma_frequency_eV": 2.1, "rms_fermi_velocity_1e5_m_per_s": 3.85, "resistivity_times_mean_free_path_1e-16_ohm_m2": 43.8}, "ground_state": {"method": "r²SCAN+rVV10", "program": "dft", "energy_above_hull_meV_per_atom": 67, "magnetic_order": "none"}, "notes_on_the_results": {"notes": ["On their own k-mesh, these sums have 0.35 states per eV and atom at the Fermi level."]}, "run_times": {"this_property": ["r²SCAN+rVV10 single point with band energies (13 atoms, 5×5×5 k-mesh, bands at 16 k-points): 32 s on 4 vCPUs (Intel Xeon).", "r²SCAN+rVV10 single point with band energies, 2 runs (13 atoms, 5×5×5 k-mesh): 16 s (bands at 29 k-points) and 1.9 min (bands at 320 k-points) on 16 vCPUs (Intel Xeon).", "BoltzTraP2, band interpolation and Boltzmann transport, 2 runs (13 atoms, 5 bands): 1 s (16 irreducible k-points) and 2 s (29 irreducible k-points) on 4 vCPUs (AMD EPYC).", "Together these used 37 vCPU-minutes."]}}